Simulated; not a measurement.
{"formula": "Zn3FeCr8Se16", "space_group": "R3m", "property": "orbital make-up of the electronic states", "method": {"name": "r²SCAN, with Löwdin's projections of the states", "program": "our DFT code", "known_error": "In our tests on 61 crystals, our DFT code and VASP agreed within 0.05 eV on a centre and 1 point on a share nine times in ten, but another choice of orbitals often changes a share by 10 to 60% of itself, and typically moves a centre by 0.1 eV, or by 0.3 for an early metal's d and 0.7 for a metal's p."}, "notes": ["Our DFT code projects the states on free atoms' orbitals, made orthogonal by Löwdin's method, and our own script averages over energy, so counts and shares are approximate.", "A shell's centre is the mean energy of the middle 80% of its filled states, over all its element's atoms, and its marks are the means around their 10% and 90% points. Its count includes its share of the bonds, so a formally empty shell has one too.", "In our tests against measurement (in arXiv:1505.05245 and arXiv:2007.11150), r²SCAN put the d states of Zn and Cd 1.6 to 3.2 eV too high.", "The shares of the highest filled and the lowest empty state are means over any states that are degenerate with them. Those within 0.3 eV can differ, since a flatter band nearby can outweigh that state.", "The rest of the states lies in shells that aren't named, such as most elements' outer s, or in no orbital, as between the atoms. Most metals' empty p shells aren't projected on, so their neighbours' counts and shares take in part of that weight.", "These states are calculated without spin–orbit coupling, which would split Se 4p.", "The remaining notes are on the crystal's structure and ground state.", "r²SCAN's large moments can open a gap in a chalcogenide or pnictide of Fe, Co or Ni that is really a metal, as FeSe is, though a real gap may also be over twice as wide.", "r²SCAN can choose the wrong magnetic order, or give one to a crystal that really has none."], "structure": {"cell": {"a": 7.446, "c": 36.474}, "sites": [["Zn", "3a", 0, 0, 0], ["Zn", "3a", 0, 0, 0.125], ["Zn", "3a", 0, 0, 0.5001], ["Fe", "3a", 0, 0, 0.625], ["Cr", "3a", 0, 0, 0.3122], ["Cr", "3a", 0, 0, 0.8126], ["Cr", "9b", 0.1669, 0.8331, 0.3958], ["Cr", "9b", 0.1671, 0.8329, 0.896], ["Se", "3a", 0, 0, 0.1922], ["Se", "3a", 0, 0, 0.4328], ["Se", "3a", 0, 0, 0.692], ["Se", "3a", 0, 0, 0.9328], ["Se", "9b", 0.1541, 0.8459, 0.7693], ["Se", "9b", 0.155, 0.845, 0.2694], ["Se", "9b", 0.1795, 0.8205, 0.0223], ["Se", "9b", 0.1793, 0.8207, 0.5225]], "relaxed_in": "r²SCAN", "starting_structure": "a calculated one from the Materials Project"}, "values": {"filled_shells": {"Zn 3d": {"electrons_per_atom": 10.0, "centre_eV": -7.44, "lower_mark_eV": -7.6, "upper_mark_eV": -7.1}, "Fe 3d": {"electrons_per_atom": 6.4, "centre_eV": -3.22, "lower_mark_eV": -5.0, "upper_mark_eV": -0.5}, "Cr 3d": {"electrons_per_atom": 4.7, "centre_eV": -2.6, "lower_mark_eV": -5.1, "upper_mark_eV": -1.5}, "Se 4p": {"electrons_per_atom": 4.8, "centre_eV": -3.34, "lower_mark_eV": -5.5, "upper_mark_eV": -1.4}}, "shares_within_0.3_eV_of_the_valence_band_top_percent": {"Fe 3d": 64, "Se 4p": 21, "Cr 3d": 11, "the rest": 4}, "shares_within_0.3_eV_of_the_conduction_band_bottom_percent": {"Fe 3d": 46, "Cr 3d": 29, "Se 4p": 16, "the rest": 9}, "shares_of_the_highest_filled_state_percent": {"Fe 3d": 66, "Se 4p": 22, "Cr 3d": 7, "the rest": 4}, "shares_of_the_lowest_empty_state_percent": {"Cr 3d": 46, "Fe 3d": 27, "Se 4p": 13, "the rest": 14}, "other_spins_edge_below_the_valence_band_top_eV": 0.41, "other_spins_edge_above_the_conduction_band_bottom_eV": 0.09, "top_and_bottom_have_opposite_spins": false}, "ground_state": {"method": "r²SCAN", "program": "our DFT code", "energy_above_hull_meV_per_atom": 0, "magnetic_order": "ferrimagnetic"}, "notes_on_the_results": {"notes": ["Energies are from the valence-band top, and states are counted down to −12 eV, or −17 for Zn 3d, Cr 3d and Se 4p. A shell may have gaps between its marks, so its centre is a mean and needn't be a level. Weight in a distant band can pull a mark far out, and the centre too."]}, "run_times": {"this_property": ["Our DFT code, r²SCAN single point with density of states (28 atoms, 75 k-points, 405-point k-mesh for the density of states, spin-polarised): 17 min on 16 vCPUs (AMD EPYC)."]}}